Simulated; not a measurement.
{"title": "A matched pair for the selective deposition of HfO₂: HfCp₂Cl₂, with SiMe₂(NMe₂)₂ as the inhibitor, on W(110) and on SiO₂", "precursor": "HfCp₂Cl₂ [dichlorobis(cyclopentadienyl)hafnium]", "inhibitor": "SiMe₂(NMe₂)₂ [bis(dimethylamino)dimethylsilane]", "co-reactant": "H₂O [water]", "series": ["Selective deposition: each precursor, after SiMe₂(NMe₂)₂ [bis(dimethylamino)dimethylsilane], on two surfaces. The first is bare W(110), and the second is amorphous SiO₂ with 4.1 OH per nm²", "Selective deposition: HfCp₂Cl₂ [dichlorobis(cyclopentadienyl)hafnium], after each inhibitor, on two surfaces. The first is bare W(110), and the second is amorphous SiO₂ with 4.1 OH per nm²"], "method": "Plane-wave PAW DFT, on periodic slabs. Learned potentials quenched any glass and proposed the poses and paths, and r²SCAN+rVV10 refined the lowest, so it gives the structures, bond lengths and charges. The other functionals' energies are single points on those structures, with hybrids only where the slab has a gap. A lower pose or path may exist, and only a few sorts of first reaction were searched. On a layer those were up to three sorts at what is left of the surface, and one attack on the inhibitor.", "known_errors": "Such calculations failed our test of whether they predict a measured selectivity. A kinetic rule, which we fixed beforehand, turned their energies into a call of growth on one surface, on the other, or with no selectivity. It was right for 22 of 50 published cases (44%), where always saying “no selectivity” is right for 25. Of the 25 selective cases it got 6 and had 3 backwards, and it called 9 of the other 25 selective. Where all the functionals agreed it was right for 19 of 38. On 24 further cases it got 11, as does that same guess. This tests the slabs, the energies and that rule together, and says nothing of any one energy's accuracy. The simpler comparisons of rates that are given here weren't tested themselves, and neither they nor the methods' agreement should be read as a forecast of whether or where a film grows. Each surface is one small, ideal patch, which is taken to stay as it is. A rate is that of the most reactive site that was found, however scarce, so a face with few such sites can seem as reactive as one with many. Steps, grain boundaries, dirt, later reactions, the precursor's decomposition in the gas and the growth of nuclei are left out, so a ratio of first steps' rates isn't a film's selectivity. This method's transition states missed our check against measurements: r²SCAN+rVV10 put 18 of 19, mostly of small molecules on silicon and metals, lower against the gas than experiments do, and was off by 0.38 eV on average (76% of their mean size, or 3.7 decades in a rate at 250 °C), and rev-vdW-DF2 by 0.30 eV (59%). A second check judged r²SCAN+rVV10's mean errors by pass marks that we fixed beforehand. Its measurements are mostly of small molecules, and its desorptions mostly of weakly bound ones, near 200 K. The 55 free-energy barriers to desorption from metals were 22% off, mostly too high, which passes, but is no better than guessing one value for all (rev-vdW-DF2 was 30% off, mostly too low, and misses). Without Au and Ag r²SCAN+rVV10's error is 32%, which would miss. The 31 on bare oxides and graphite were 18% off, which passes (rev-vdW-DF2 was 29% off, and misses). The 20 prefactors of desorption were 1.5 decades off, mostly too high, which only just passes, but is no better than guessing one value for all. The 16 free-energy barriers to a first reaction on metals were 26% off, mostly too low, which misses (rev-vdW-DF2 was 26% off, mostly too low, and misses). The 14 free-energy barriers to a layer's decomposition on metals were 51% off, mostly too high, which misses, and is no better than guessing one value for all (rev-vdW-DF2 was 50% off, and misses). The worst was four times too high, in a perfect layer that left its fragments no free site, and 3 more layers gave no value. The 10 chances that a precursor reacts at a collision were 4.2 decades off, too high in 8, which misses, and is no better than guessing one value for all (rev-vdW-DF2 was 4.0 decades off, too high in 8, and misses). About half of those references are our estimates from the dose that saturates a face, whereas the calculation is for its best site. The 12 chances that H₂ or CH₄ reacts at a collision with a metal were 1.6 decades off, too high in 12, which passes (rev-vdW-DF2 was 1.0 decades off, too high in 10, and passes). The 43 full layers' densities were 27% off, which misses. On metals the outcome was right for 42 of 43 molecules that react on heating, and 18 of 27 that leave whole, which misses. Another 5 of its slowest cases hadn't ended. No rate was checked for a precursor of Mo, Ru or Hf, on a native oxide, or for any precursor on a layer. The SiO₂ slab isn't in its lowest form. The values here count from the slab as it was prepared, unless they say otherwise.", "definitions": "Energies are electronic ones, in eV, with no zero-point term. A binding energy, a top and a reaction energy count from the surface and the molecule apart, and are negative where they lie lower. A reaction's top is its highest saddle, or what stands in for one, and its products may lie higher still. Its barrier is that top above the whole molecule's bound state, as it's given. No barrier was searched between that state and the gas or a path's start, so the desorption barrier is taken as the binding's size. A reaction's values are those of the site where its path was followed, and its product may lie lower at another. A table of the fastest reaction's rates takes each method's own fastest at each temperature. But on a layer each reaction's way in from the gas was followed too, and gives the top where it's the harder step. A layer's loss counts from the intact layer, with any co-reactant apart. It's that of one of the better-held molecules, so a weaker one may go sooner, and the last ones later. A method that has no value for it is given r²SCAN+rVV10's in the fates. Those and the uptakes are a freshly dosed layer's, before any co-reactant. A star marks what is bound to the surface, and ·H a molecule or ligand that has taken up a hydrogen.", "rates": {"about": "Rates are by transition-state theory, from each named method's energies on r²SCAN+rVV10's structures, with a value for each temperature. The spread is the range of the methods' logarithms. rev-vdW-DF2 and optB88-vdW are close kin, so their agreement shows little. Gases are ideal, with their translation, rigid rotation, symmetry number and spin. Calculated vibrations are r²SCAN+rVV10's harmonic ones, of the whole molecule and of the surface's light atoms that it engages. A small imaginary one counts as real, and any under 50 cm⁻¹ is raised to that. Estimated vibrations come from a rule of ours, which turns a gas's rigid motions into soft vibrations and is fitted to calculated ones, so their prefactors are only typical ones. On 919 calculated states, most of them outside that fit, it misses the free energy's thermal part by 12% on average (about 13-fold in a rate at 280 °C), and by far more with bulky ligands, so it's shifted to match a like calculated state where there is one. For a bulky precursor that is bonded or reacting on an insulator's layer, that shift instead comes from fits of ours to how tightly its structure is held, made on about 4,000 calculated states. With each face left out in turn, they miss those states' thermal part by 5% on average (about threefold in a rate at 250 °C). They're less sure in the most crowded states, and at a top that is no saddle. On a conductor's layer the same fits are used, and are less sure, since they were made on insulators. They're corrected there by half of their mean miss on the clean face, for that precursor or else for others. Every site is taken to cover 0.2 nm², to match the calculated one, to ignore its neighbours and to trap each molecule that strikes it while it's empty. Desorption follows from that by detailed balance. “At once” marks a constant over kT/h, about 10¹³ s⁻¹, where this theory fails and no spread is given. A reaction's rate is how fast an unreacted site is converted for good, if that were its only reaction. A product can fall back until its by-product leaves, or until a further step uses it up, which is assumed to take a second. Only the time that a site spends unreacted is counted, so a rate can exceed that step's. A reaction with no barrier, whose product lies below the bound molecule, is taken straight from the gas, with no wait as that molecule, so its rate is an upper limit. A layer's group that leaves as a molecule counts as lost only once it's in the gas. An H atom that splits off an arriving molecule on a metal is assumed not to return. The rate includes the wait for a molecule, so it can't exceed the collisions, and methods that all reach that limit may still differ on the barrier. Tunnelling, other conformers and a weakly bound molecule's free gliding are left out, so the spread isn't the whole error. These are single steps on an ideal face, and not rates of growth.", "celsius": [150, 250, 350], "pressures_Pa": {"precursor": 10, "inhibitor": 100, "co-reactant": 100}}, "surfaces": {"W(110)": {"is": "bare W(110)", "work_function_eV": {"r²SCAN+rVV10": 4.99}}, "SiO₂": {"is": "amorphous SiO₂ with 4.1 OH per nm²", "note": "This is one patch of 1.5 nm² of one glass, whose sites differ from each other and from other patches'. It has strained small rings, and hollows about 5 Å deep.", "its_form_here": "These are the values of another form of the surface, 0.02 eV below the prepared one in r²SCAN+rVV10, to which it relaxed once a molecule was taken off.", "slab's_band_edges_from_the_vacuum_eV": {"r²SCAN+rVV10": {"highest_filled": -7.93, "lowest_empty": -1.73}, "HSE06-D3(BJ)": {"highest_filled": -8.87, "lowest_empty": -1.55}}}}, "precursor_on_the_clean_surfaces": {"W(110)": {"cell": "1.13 nm², 64 atoms before the gas, 3×3 k-points and 510 eV", "doubts": ["Some of these results are doubtful; see the notes after them."], "whole_molecule": {"held_by": "4 bonds between its C and the face's W, 4 bonds between its Cl and the face's W, 3 bonds between its Hf and the face's W and 1 bond between its H and the face's W", "shortest_distances_Å": {"its C to the face's W": 2.22, "its Cl to the face's W": 2.51, "its Hf to the face's W": 3.09}, "its_most_stretched_bond": "Hf–C, by 23%", "bader_charge_of_the_bound_molecule_e": -1.36, "binding_energy_eV": {"r²SCAN+rVV10": -2.34, "rev-vdW-DF2": -1.89, "optB88-vdW": -1.59, "spread": "0.75 eV (32%)"}, "vibrations": "calculated", "desorption": {"log10_prefactor_per_second_at_250_C": 18.8, "log10_rate_constant_per_second": {"r²SCAN+rVV10": [-10.9, -5.2, -1.4], "rev-vdW-DF2": [-5.5, -0.9, 2.3], "optB88-vdW": [-2.0, 2.0, 4.7], "spread": [8.9, 7.2, 6.1]}}}, "fastest_reaction_by_r²SCAN+rVV10_at_250_C": {"equation": "HfCp₂Cl₂ → Hf(C₅H₅)₂Cl* + Cl*", "doubts": ["Some of these results are doubtful; see the notes after them."], "sort": "scission of its Hf–Cl bond", "bader_charge_of_the_gas's_atoms_at_its_end_e": -0.89, "reaction_energy_eV": {"r²SCAN+rVV10": -2.8, "rev-vdW-DF2": -2.36, "optB88-vdW": -2.14, "spread": "0.66 eV (24%)"}, "vibrations": "calculated", "notes_on_the_results": {"doubts": ["No barrier was found on the path to its product, so its rate is an upper limit.", "Its reaction energy is that of a lower form of the product, to which no way was calculated."]}}, "log10_rate_of_the_fastest_reaction_per_site_per_second": {"r²SCAN+rVV10": [4.1, 4.1, 4.0], "rev-vdW-DF2": [4.1, 4.1, 4.0], "optB88-vdW": [4.1, 4.1, 4.0], "spread": [0.0, 0.0, 0.0]}, "other_reactions": [{"equation": "HfCp₂Cl₂ → HfC₁₀H₈Cl* + H* + H* + Cl*, in which further bonds part too", "doubts": ["Some of these results are doubtful; see the notes after them."], "r²SCAN+rVV10": {"top_eV": -2.33, "reaction_energy_eV": -6.07}, "notes_on_the_results": {"doubts": ["One of its bonds parts where no saddle was located, so its saddle is that of another stage.", "Its saddle is very loose, or another motion's.", "Bonds other than its own changed too, and the energies include that.", "Its reaction energy is that of a lower form of the product, to which no way was calculated."]}}], "notes_on_the_results": {"doubts": ["The bound molecule has a bond far longer than in the gas (Hf–C, by 23%), so it's only loosely called whole."]}}, "SiO₂": {"cell": "1.45 nm², 101 atoms before the gas, 1×1 k-points and 540 eV", "whole_molecule": {"held_by": "1 hydrogen bond between its Cl and the face's H", "shortest_distances_Å": {"its Cl to the face's H": 2.09}, "bader_charge_of_the_bound_molecule_e": 0.07, "binding_energy_eV": {"r²SCAN+rVV10": -1.31, "rev-vdW-DF2": -1.22, "optB88-vdW": -1.56, "HSE06-D3(BJ)": -1.51, "ωB97M-V": -1.39, "spread": "0.34 eV (26%)"}, "vibrations": "calculated", "desorption": {"log10_prefactor_per_second_at_250_C": 18.4, "log10_rate_constant_per_second": {"r²SCAN+rVV10": [4.0, 6.7, 8.6], "rev-vdW-DF2": [5.1, 7.6, 9.3], "optB88-vdW": [1.0, 4.3, 6.6], "HSE06-D3(BJ)": [1.6, 4.8, 7.0], "ωB97M-V": [3.0, 6.0, 7.9], "spread": [4.1, 3.3, 2.7]}}}, "fastest_reaction_by_r²SCAN+rVV10_at_250_C": {"equation": "O–H* + HfCp₂Cl₂ → O–Hf(C₅H₅)₂Cl* + HCl", "sort": "exchange of its Cl with the face's O–H", "lengths_at_its_top_Å": {"O–H, parting": 1.08, "H–Cl, forming": 1.72, "Hf–O, forming": 2.19}, "barrier_eV": {"r²SCAN+rVV10": 0.87, "rev-vdW-DF2": 0.93, "optB88-vdW": 1.03, "HSE06-D3(BJ)": 1.04, "ωB97M-V": 0.96, "spread": "0.17 eV (20%)"}, "top_eV": {"r²SCAN+rVV10": -0.45, "rev-vdW-DF2": -0.29, "optB88-vdW": -0.53, "HSE06-D3(BJ)": -0.47, "ωB97M-V": -0.43, "spread": "0.24 eV (53%)"}, "reaction_energy_with_the_by_product_in_the_gas_eV": {"r²SCAN+rVV10": -0.23, "rev-vdW-DF2": -0.16, "optB88-vdW": -0.34, "HSE06-D3(BJ)": -0.26, "ωB97M-V": -0.26, "spread": "0.18 eV (78%)"}, "desorption_barrier_of_the_by_product_eV": {"r²SCAN+rVV10": 0.3, "rev-vdW-DF2": 0.26, "optB88-vdW": 0.33, "HSE06-D3(BJ)": 0.27, "ωB97M-V": 0.26, "spread": "0.07 eV (23%)"}, "vibrations": "calculated", "log10_prefactor_per_second_at_250_C": 11.3, "notes_on_the_results": {"doubts": ["A path with a saddle 0.41 eV lower was passed over, for its poorer product or its other stages."]}}, "log10_rate_of_the_fastest_reaction_per_site_per_second": {"r²SCAN+rVV10": [1.7, 1.1, 0.4], "rev-vdW-DF2": [0.2, -0.4, -0.9], "optB88-vdW": [0.0, 1.7, 1.1], "HSE06-D3(BJ)": [-0.2, 1.2, 0.5], "ωB97M-V": [0.8, 0.9, 0.3], "spread": [1.9, 2.1, 2.0]}, "other_reactions": [{"equation": "O–H* + HfCp₂Cl₂ → O–Hf(C₅H₅)Cl₂* + CpH", "r²SCAN+rVV10": {"top_eV": 0.07, "reaction_energy_with_the_by_product_in_the_gas_eV": -0.76}, "notes_on_the_results": {"doubts": ["A neighbouring proton served, and at the path's end its group hasn't got the reacting group's own in return."]}}]}}, "inhibitor_on_the_clean_surfaces": {"W(110)": {"cell": "1.13 nm², 64 atoms before the gas, 3×3 k-points and 510 eV", "whole_molecule": {"held_by": "2 bonds between its N and the face's W", "shortest_distances_Å": {"its N to the face's W": 2.38}, "its_most_stretched_bond": "Si–N, by 5%", "bader_charge_of_the_bound_molecule_e": -0.11, "binding_energy_eV": {"r²SCAN+rVV10": -1.95, "rev-vdW-DF2": -1.6, "optB88-vdW": -1.61, "spread": "0.35 eV (18%)"}, "vibrations": "calculated", "desorption": {"log10_prefactor_per_second_at_250_C": 20.9, "log10_rate_constant_per_second": {"r²SCAN+rVV10": [-1.4, 2.9, 5.7], "rev-vdW-DF2": [2.7, 6.2, 8.5], "optB88-vdW": [2.5, 6.1, 8.4], "spread": [4.1, 3.3, 2.8]}}}, "fastest_reaction_by_r²SCAN+rVV10_at_250_C": {"equation": "SiMe₂(NMe₂)₂ → C₆H₁₇N₂Si* + H*, by C–H scission", "sort": "scission of one of its C–H bonds", "lengths_at_its_top_Å": {"C–H, parting": 1.41}, "bader_charge_of_the_gas's_atoms_at_its_end_e": -0.96, "barrier_eV": {"r²SCAN+rVV10": 0.21, "rev-vdW-DF2": 0.23, "optB88-vdW": 0.34, "spread": "0.13 eV (62%)"}, "top_eV": {"r²SCAN+rVV10": -1.74, "rev-vdW-DF2": -1.37, "optB88-vdW": -1.27, "spread": "0.47 eV (27%)"}, "vibrations": "calculated and estimated", "log10_prefactor_per_second_at_250_C": 12.4}, "log10_rate_of_the_fastest_reaction_per_site_per_second": {"r²SCAN+rVV10": [5.3, 5.3, 5.2], "rev-vdW-DF2": [5.3, 5.3, 5.2], "optB88-vdW": [5.3, 5.3, 5.2], "spread": [0.0, 0.0, 0.0]}, "other_reactions": [{"equation": "SiMe₂(NMe₂)₂ → SiMe₂(NMe₂)* + NMe₂*", "doubts": ["Some of these results are doubtful; see the notes after them."], "r²SCAN+rVV10": {"top_eV": -1.76}, "notes_on_the_results": {"doubts": ["On its path the molecule comes near its periodic image, so the values include that contact.", "Its reaction energy is that of a lower form of the product, to which no way was calculated."]}}]}, "SiO₂": {"cell": "1.45 nm², 101 atoms before the gas, 1×1 k-points and 540 eV", "whole_molecule": {"held_by": "2 hydrogen bonds between its N and the face's H", "shortest_distances_Å": {"its N to the face's H": 1.6}, "bader_charge_of_the_bound_molecule_e": 0.17, "binding_energy_eV": {"r²SCAN+rVV10": -1.3, "rev-vdW-DF2": -1.23, "optB88-vdW": -1.45, "HSE06-D3(BJ)": -1.28, "ωB97M-V": -1.21, "spread": "0.24 eV (18%)"}, "vibrations": "calculated", "desorption": {"log10_prefactor_per_second_at_250_C": 20.2, "log10_rate_constant_per_second": {"r²SCAN+rVV10": [5.7, 8.5, 10.3], "rev-vdW-DF2": [6.5, 9.1, 10.9], "optB88-vdW": [3.9, 7.0, 9.1], "HSE06-D3(BJ)": [5.9, 8.6, 10.4], "ωB97M-V": [6.7, 9.3, 11.0], "spread": [2.8, 2.3, 1.9]}}}, "fastest_reaction_by_r²SCAN+rVV10_at_250_C": {"equation": "O–H* + SiMe₂(NMe₂)₂ → O–SiMe₂(NMe₂)* + HNMe₂", "sort": "exchange of its NMe₂ with the face's O–H", "lengths_at_its_top_Å": {"O–H, parting": 1.95, "H–N, forming": 1.02, "Si–O, forming": 2.2}, "barrier_eV": {"r²SCAN+rVV10": 0.5, "rev-vdW-DF2": 0.55, "optB88-vdW": 0.45, "HSE06-D3(BJ)": 0.6, "ωB97M-V": 0.35, "spread": "0.25 eV (50%)"}, "top_eV": {"r²SCAN+rVV10": -0.8, "rev-vdW-DF2": -0.68, "optB88-vdW": -0.99, "HSE06-D3(BJ)": -0.69, "ωB97M-V": -0.86, "spread": "0.31 eV (39%)"}, "desorption_barrier_of_the_by_product_eV": {"r²SCAN+rVV10": 0.41, "rev-vdW-DF2": 0.37, "optB88-vdW": 0.54, "HSE06-D3(BJ)": 0.41, "ωB97M-V": 0.45, "spread": "0.17 eV (41%)"}, "vibrations": "calculated", "log10_prefactor_per_second_at_250_C": 11.3}, "log10_rate_of_the_fastest_reaction_per_site_per_second": {"r²SCAN+rVV10": [3.6, 2.3, 1.4], "rev-vdW-DF2": [2.3, 1.2, 0.4], "optB88-vdW": [4.6, 4.1, 2.9], "HSE06-D3(BJ)": [2.3, 1.2, 0.4], "ωB97M-V": [4.4, 2.9, 1.8], "spread": [2.3, 2.9, 2.5]}}}, "inhibitor_layers": {"W(110)": {"form": "a layer of SiC₄H₁₂N and C₂H₆N from SiMe₂(NMe₂)₂, held by Si–W and N–W bonds (SiMe₂(NMe₂)₂ → SiC₄H₁₂N* + C₂H₆N*)", "molecules_in_the_cell": 2, "molecules_per_nm2": 1.3, "height_Å": 4.6, "bonds_to_the_face_of_its_largest_fragment": {"Si–W": {"for_each_molecule": 2.0, "mean_Å": 2.73}, "N–W": {"for_each_molecule": 1.0, "mean_Å": 2.28}}, "share_of_the_face_hidden_from_above": 0.83, "widest_opening_from_above_Å": 2.0, "widest_opening_with_one_missing_Å": 6.2, "energy_of_adding_the_first_eV": {"r²SCAN+rVV10": -3.34, "rev-vdW-DF2": -3.0, "optB88-vdW": -2.93, "spread": "0.41 eV (12%)"}, "loss_by_heat": {"equation": "C₄H₁₂NSi* → CH₃* + C₃H₉NSi*", "doubts": ["Only the scission of one of each molecule's Si–C bonds was searched. Its other bonds may part far sooner.", "Some of these results are doubtful; see the notes after them."], "top_eV": {"r²SCAN+rVV10": 0.74, "rev-vdW-DF2": 0.73, "optB88-vdW": 0.76, "spread": "0.03 eV (4%)"}, "reaction_energy_eV": {"r²SCAN+rVV10": 0.48, "rev-vdW-DF2": 0.46, "optB88-vdW": 0.49, "spread": "0.03 eV (6%)"}, "vibrations": "calculated and estimated", "log10_rate_of_crossing_its_top_per_molecule_per_second": {"r²SCAN+rVV10": [4.2, 5.9, 7.0], "rev-vdW-DF2": [4.4, 6.0, 7.1], "optB88-vdW": [4.0, 5.7, 6.9], "spread": [0.4, 0.3, 0.2]}, "notes_on_the_results": {"doubts": ["By r²SCAN+rVV10 at 250 °C its product mostly falls back, so its rate of crossing is an upper limit on its decomposing by this path.", "In C₄H₁₂NSi* → CH₃* + C₃H₉NSi* nothing was followed to the gas. Its products lie where the path ended, which may be far above their lowest places. So the molecule may decompose nearly as fast as it crosses that top."]}}, "loss_by_H₂O": {"equation": "C₄H₁₂NSi* + H₂O → C₄H₁₃NOSi + H*", "doubts": ["Some of these results are doubtful; see the notes after them."], "top_eV": {"r²SCAN+rVV10": -0.08, "rev-vdW-DF2": 0.04, "optB88-vdW": 0.07, "spread": "0.15 eV"}, "reaction_energy_with_the_by_product_in_the_gas_eV": {"r²SCAN+rVV10": 0.48, "rev-vdW-DF2": 0.45, "optB88-vdW": 0.45, "spread": "0.03 eV (6%)"}, "vibrations": "calculated", "log10_rate_per_molecule_per_second": {"r²SCAN+rVV10": [-5.7, -0.9, 2.3], "rev-vdW-DF2": [-2.1, 1.9, 2.4], "optB88-vdW": [-2.4, 1.7, 2.1], "spread": [3.6, 2.8, 0.3]}, "notes_on_the_results": {"doubts": ["Its path passes through a minimum at -1.71 eV in r²SCAN+rVV10, and its rate includes the wait there, with another state's vibrations standing in for that minimum's.", "The layer is crowded, in that its weakest molecule gains 0.4 eV less than a lone one in r²SCAN+rVV10. Any one molecule's loss can relieve that, so a fast loss may only thin the layer."]}}}, "SiO₂": {"form": "a layer of SiC₄H₁₂N from SiMe₂(NMe₂)₂, held by Si–O bonds, in place of some of the face's H (SiMe₂(NMe₂)₂ + H* → SiC₄H₁₂N* + C₂H₇N)", "molecules_in_the_cell": 3, "molecules_per_nm2": 2.1, "height_Å": 3.8, "bonds_to_the_face": {"Si–O": {"for_each_molecule": 1.0, "mean_Å": 1.68}}, "share_of_the_face_hidden_from_above": 0.74, "widest_opening_from_above_Å": 4.0, "widest_opening_with_one_missing_Å": 6.1, "face's_protons_left_in_the_cell": {"O–H": 3}, "energy_of_adding_the_first_eV": {"r²SCAN+rVV10": -1.47, "rev-vdW-DF2": -1.4, "optB88-vdW": -1.56, "HSE06-D3(BJ)": -1.49, "ωB97M-V": -1.41, "spread": "0.16 eV (11%)"}, "loss_by_heat": {"equation": "C₄H₁₂NOSi* + H* → C₄H₁₃NOSi", "doubts": ["Some of these results are doubtful; see the notes after them."], "top_eV": {"r²SCAN+rVV10": 2.06, "rev-vdW-DF2": 1.89, "optB88-vdW": 1.96, "HSE06-D3(BJ)": 2.03, "ωB97M-V": 2.03, "spread": "0.17 eV (8%)"}, "reaction_energy_with_the_by_product_in_the_gas_eV": {"r²SCAN+rVV10": 2.52, "rev-vdW-DF2": 2.26, "optB88-vdW": 2.59, "HSE06-D3(BJ)": 2.54, "ωB97M-V": 2.56, "spread": "0.33 eV (13%)"}, "vibrations": "calculated", "log10_rate_per_molecule_per_second": {"r²SCAN+rVV10": [-11.2, -6.6, -3.4], "rev-vdW-DF2": [-9.2, -4.9, -2.0], "optB88-vdW": [-10.5, -5.7, -2.6], "HSE06-D3(BJ)": [-10.9, -6.3, -3.2], "ωB97M-V": [-10.9, -6.3, -3.2], "spread": [2.0, 1.7, 1.4]}, "notes_on_the_results": {"doubts": ["Another proposed path, which might be lower, came to nothing in DFT.", "A path with a saddle 0.22 eV lower was passed over, for its poorer product or its other stages.", "The layer is crowded, in that its weakest molecule gains 0.5 eV less than a lone one in r²SCAN+rVV10. Any one molecule's loss can relieve that, so a fast loss may only thin the layer."]}}, "loss_by_H₂O": {"equation": "C₄H₁₂NSi* + H₂O → C₄H₁₃NOSi + H*", "doubts": ["Some of these results are doubtful; see the notes after them."], "top_eV": {"r²SCAN+rVV10": 0.93, "rev-vdW-DF2": 0.92, "optB88-vdW": 0.92, "HSE06-D3(BJ)": 1.05, "ωB97M-V": 1.04, "spread": "0.13 eV (14%)"}, "reaction_energy_with_the_by_product_in_the_gas_eV": {"r²SCAN+rVV10": 0.35, "rev-vdW-DF2": 0.25, "optB88-vdW": 0.52, "HSE06-D3(BJ)": 0.47, "ωB97M-V": 0.52, "spread": "0.27 eV (77%)"}, "vibrations": "calculated", "log10_rate_per_molecule_per_second": {"r²SCAN+rVV10": [-10.5, -8.3, -6.8], "rev-vdW-DF2": [-10.3, -8.2, -6.7], "optB88-vdW": [-10.3, -8.2, -6.7], "HSE06-D3(BJ)": [-11.8, -9.4, -7.7], "ωB97M-V": [-11.7, -9.3, -7.7], "spread": [1.5, 1.2, 1.0]}, "notes_on_the_results": {"doubts": ["The layer is crowded, in that its weakest molecule gains 0.5 eV less than a lone one in r²SCAN+rVV10. Any one molecule's loss can relieve that, so a fast loss may only thin the layer."]}}}}, "precursor_on_a_full_layer": {"W(110)": {"note": "These take the layer as given, though r²SCAN+rVV10 doesn't show it to stay at 150 or 250 or 350 °C.", "cell": "1.48 nm², with 138 atoms in the slab and its layer, 2×2 k-points and a cutoff of 510 eV", "doubts": ["Some of these results are doubtful; see the notes after them."], "whole_molecule": {"held_by": "no bond or hydrogen bond, going by distances", "shortest_distances_Å": {"its Cl to an inhibitor's H": 2.71}, "height_of_its_Hf_above_the_undisturbed_layer's_highest_heavy_atom_Å": 2.6, "bader_charge_of_the_bound_molecule_e": -0.03, "binding_energy_eV": {"r²SCAN+rVV10": -0.46, "rev-vdW-DF2": -0.33, "optB88-vdW": -0.53, "spread": "0.20 eV (43%)"}, "vibrations": "estimated", "desorption": {"log10_rate_constant_per_second": {"r²SCAN+rVV10": ["at once", "at once", "at once"], "rev-vdW-DF2": ["at once", "at once", "at once"], "optB88-vdW": [12.6, "at once", "at once"]}}}, "fastest_reaction_by_r²SCAN+rVV10_at_250_C": {"equation": "HfCp₂Cl₂ → C₁₀H₉Cl₂Hf* + H*, by C–H scission", "doubts": ["Some of these results are doubtful; see the notes after them."], "sort": "scission of one of its C–H bonds", "lengths_at_its_top_Å": {"C–H, parting": 1.43}, "barrier_eV": {"r²SCAN+rVV10": 1.45, "rev-vdW-DF2": 1.5, "optB88-vdW": 1.54, "spread": "0.09 eV (6%)"}, "reaction_energy_eV": {"r²SCAN+rVV10": -0.17, "rev-vdW-DF2": 0.19, "optB88-vdW": 0.1, "spread": "0.36 eV (212%)"}, "vibrations": "estimated", "log10_prefactor_per_second_at_250_C": 11.7, "notes_on_the_results": {"doubts": ["By r²SCAN+rVV10 at 250 °C its H could return within a second, so its rate holds only if that H is carried off.", "The search moved inhibitors by up to 2.0 Å across the face, and the energies include that. No barrier to those moves was calculated, so the layer may block more than this shows."]}}, "log10_rate_of_the_fastest_reaction_per_site_per_second": {"r²SCAN+rVV10": [-12.5, -10.6, -9.2], "rev-vdW-DF2": [-14.7, -12.3, -10.6], "optB88-vdW": [-12.7, -10.7, -9.3], "spread": [2.2, 1.7, 1.4]}, "other_reactions": [{"equation": "HfCp₂Cl₂ → Hf(C₅H₅)₂Cl* + Cl*", "doubts": ["Some of these results are doubtful; see the notes after them."], "r²SCAN+rVV10": {"reaction_energy_eV": 0.47}, "notes_on_the_results": {"doubts": ["At 250 °C its product mostly falls back.", "Its product has a HfC₁₀H₁₀Cl with no bond to the face or the layer. Whether that would stay wasn't calculated.", "The search moved inhibitors by up to 2.4 Å across the face, and the energies include that. No barrier to those moves was calculated, so the layer may block more than this shows.", "The single point of the reaction's top lies 0.09 eV below the run that made its structure, so the two are probably in different electronic states."]}}], "notes_on_the_results": {"doubts": ["The search moved inhibitors by up to 1.9 Å across the face, and the energies include that. No barrier to those moves was calculated, so the layer may block more than this shows."]}}, "SiO₂": {"cell": "1.45 nm², with 152 atoms in the slab and its layer, 1×1 k-points and a cutoff of 540 eV", "whole_molecule": {"held_by": "no bond or hydrogen bond, going by distances", "shortest_distances_Å": {"its H to the face's O": 2.32}, "height_of_its_Hf_above_the_undisturbed_layer's_highest_heavy_atom_Å": 1.4, "bader_charge_of_the_bound_molecule_e": 0.0, "binding_energy_eV": {"r²SCAN+rVV10": -0.86, "rev-vdW-DF2": -0.81, "optB88-vdW": -1.16, "HSE06-D3(BJ)": -0.96, "ωB97M-V": -0.99, "spread": "0.35 eV (41%)"}, "vibrations": "estimated", "desorption": {"log10_prefactor_per_second_at_250_C": 17.6, "log10_rate_constant_per_second": {"r²SCAN+rVV10": [8.7, 10.4, 11.6], "rev-vdW-DF2": [9.3, 10.9, 12.0], "optB88-vdW": [5.1, 7.5, 9.1], "HSE06-D3(BJ)": [7.6, 9.5, 10.8], "ωB97M-V": [7.2, 9.2, 10.5], "spread": [4.2, 3.4, 2.9]}}}, "fastest_reaction_by_r²SCAN+rVV10_at_250_C": {"equation": "O–H* + HfCp₂Cl₂ → O–Hf(C₅H₅)₂Cl* + HCl", "doubts": ["Some of these results are doubtful; see the notes after them."], "sort": "exchange of its Cl with the face's O–H", "lengths_at_its_top_Å": {"O–H, parting": 1.37, "H–Cl, forming": 1.43, "Hf–O, forming": 2.18}, "barrier_eV": {"r²SCAN+rVV10": 1.69, "rev-vdW-DF2": 1.88, "optB88-vdW": 1.83, "HSE06-D3(BJ)": 1.9, "ωB97M-V": 1.57, "spread": "0.33 eV (20%)"}, "reaction_energy_with_the_by_product_in_the_gas_eV": {"r²SCAN+rVV10": 1.08, "rev-vdW-DF2": 1.22, "optB88-vdW": 0.89, "HSE06-D3(BJ)": 1.1, "ωB97M-V": 0.77, "spread": "0.45 eV (42%)"}, "desorption_barrier_of_the_by_product_eV": {"r²SCAN+rVV10": 0.25, "rev-vdW-DF2": 0.16, "optB88-vdW": 0.23, "HSE06-D3(BJ)": 0.15, "ωB97M-V": 0.19, "spread": "0.10 eV (40%)"}, "vibrations": "estimated", "log10_prefactor_per_second_at_250_C": 11.0, "notes_on_the_results": {"doubts": ["Its saddle is so flat that the precursor's and the reacting atoms' vibrations show no unstable mode, so it may be only a shoulder."]}}, "log10_rate_of_the_fastest_reaction_per_site_per_second": {"r²SCAN+rVV10": [-12.5, -10.5, -9.2], "rev-vdW-DF2": [-15.2, -12.8, -11.2], "optB88-vdW": [-10.5, -9.0, -7.9], "HSE06-D3(BJ)": [-13.8, -11.6, -10.2], "ωB97M-V": [-9.4, -8.1, -7.3], "spread": [5.8, 4.7, 3.9]}, "other_reactions": [{"equation": "O–H* + HfCp₂Cl₂ → O–Hf(C₅H₅)Cl₂* + CpH", "r²SCAN+rVV10": {"reaction_energy_with_the_by_product_in_the_gas_eV": 0.44}}, {"equation": "O–[C₄H₁₂NSi]* + HfCp₂Cl₂ → O–Hf(C₅H₅)₂Cl* + [C₄H₁₂NSi]Cl, where the inhibitor's group is in square brackets", "doubts": ["Its way in between the inhibitors wasn't followed all the way from the gas, and may have a higher point."], "r²SCAN+rVV10": {"reaction_energy_with_the_by_product_in_the_gas_eV": 0.41}}]}}, "precursor_on_a_layer_with_one_molecule_missing": {"W(110)": {"note": "These take the layer as given, though r²SCAN+rVV10 doesn't show it to stay at 150 or 250 or 350 °C.", "cell": "1.48 nm², with 111 atoms in the slab and its layer, 2×2 k-points and a cutoff of 510 eV", "whole_molecule": {"held_by": "bonding of its C to the face's W", "shortest_distances_Å": {"its C to the face's W": 2.14}, "height_of_its_Hf_above_the_undisturbed_layer's_highest_heavy_atom_Å": 0.8, "bader_charge_of_the_bound_molecule_e": -1.28, "binding_energy_eV": {"r²SCAN+rVV10": -2.02, "rev-vdW-DF2": -1.66, "optB88-vdW": -1.6, "spread": "0.42 eV (21%)"}, "vibrations": "estimated", "desorption": {"log10_prefactor_per_second_at_250_C": 18.9, "log10_rate_constant_per_second": {"r²SCAN+rVV10": [-4.9, -0.3, 2.8], "rev-vdW-DF2": [-0.6, 3.2, 5.7], "optB88-vdW": [0.2, 3.8, 6.2], "spread": [5.1, 4.1, 3.4]}}}, "reactions": "No further reaction was searched, since in the learned potential the precursor reacts freely with the face itself. The products of scission of its Hf–Cl bond didn't keep their bonds as DFT relaxed them."}, "SiO₂": {"cell": "1.45 nm², with 135 atoms in the slab and its layer, 1×1 k-points and a cutoff of 540 eV", "whole_molecule": {"held_by": "no bond or hydrogen bond, going by distances", "shortest_distances_Å": {"its H to the face's O": 2.32}, "height_of_its_Hf_above_the_undisturbed_layer's_highest_heavy_atom_Å": 0.6, "bader_charge_of_the_bound_molecule_e": 0.0, "binding_energy_eV": {"r²SCAN+rVV10": -0.87, "rev-vdW-DF2": -0.81, "optB88-vdW": -1.12, "HSE06-D3(BJ)": -0.99, "ωB97M-V": -0.98, "spread": "0.31 eV (36%)"}, "vibrations": "estimated", "desorption": {"log10_prefactor_per_second_at_250_C": 17.6, "log10_rate_constant_per_second": {"r²SCAN+rVV10": [8.6, 10.4, 11.5], "rev-vdW-DF2": [9.4, 11.0, 12.0], "optB88-vdW": [5.6, 8.0, 9.5], "HSE06-D3(BJ)": [7.2, 9.2, 10.6], "ωB97M-V": [7.3, 9.3, 10.6], "spread": [3.8, 3.0, 2.5]}}}, "fastest_reaction_by_r²SCAN+rVV10_at_250_C": {"equation": "O–H* + HfCp₂Cl₂ → O–Hf(C₅H₅)₂Cl* + HCl", "sort": "exchange of its Cl with the face's O–H", "lengths_at_its_top_Å": {"O–H, parting": 1.06, "H–Cl, forming": 1.72, "Hf–O, forming": 2.23}, "barrier_eV": {"r²SCAN+rVV10": 1.2, "rev-vdW-DF2": 1.26, "optB88-vdW": 1.2, "HSE06-D3(BJ)": 1.2, "ωB97M-V": 1.15, "spread": "0.11 eV (9%)"}, "top_eV": {"r²SCAN+rVV10": 0.34, "rev-vdW-DF2": 0.46, "optB88-vdW": 0.08, "HSE06-D3(BJ)": 0.21, "ωB97M-V": 0.17, "spread": "0.38 eV (112%)"}, "reaction_energy_with_the_by_product_in_the_gas_eV": {"r²SCAN+rVV10": 0.09, "rev-vdW-DF2": 0.15, "optB88-vdW": -0.2, "HSE06-D3(BJ)": -0.07, "ωB97M-V": -0.13, "spread": "0.35 eV"}, "desorption_barrier_of_the_by_product_eV": {"r²SCAN+rVV10": 0.17, "rev-vdW-DF2": 0.14, "optB88-vdW": 0.23, "HSE06-D3(BJ)": 0.14, "ωB97M-V": 0.18, "spread": "0.09 eV (53%)"}, "vibrations": "calculated and estimated", "log10_prefactor_per_second_at_250_C": 11.7, "notes_on_the_results": {"doubts": ["The search met a form of the layer that lies 0.30 eV below the one that it was given, and its energies count from that."]}}, "log10_rate_of_the_fastest_reaction_per_site_per_second": {"r²SCAN+rVV10": [-6.6, -5.8, -5.2], "rev-vdW-DF2": [-8.0, -6.9, -6.1], "optB88-vdW": [-3.6, -3.3, -3.1], "HSE06-D3(BJ)": [-5.1, -4.6, -4.2], "ωB97M-V": [-4.7, -4.2, -3.8], "spread": [4.4, 3.6, 3.0]}, "other_reactions": [{"equation": "O–H* + HfCp₂Cl₂ → O–Hf(C₅H₅)Cl₂* + CpH", "r²SCAN+rVV10": {"top_eV": 0.65, "reaction_energy_with_the_by_product_in_the_gas_eV": -0.34}, "notes_on_the_results": {"doubts": ["The search met a form of the layer that lies 0.30 eV below the one that it was given, and its energies count from that."]}}, {"equation": "O–[C₄H₁₂NSi]* + HfCp₂Cl₂ → O–Hf(C₅H₅)₂Cl* + [C₄H₁₂NSi]Cl, where the inhibitor's group is in square brackets", "r²SCAN+rVV10": {"reaction_energy_with_the_by_product_in_the_gas_eV": 0.24}, "notes_on_the_results": {"doubts": ["The search met a form of the layer that lies 0.30 eV below the one that it was given, and its energies count from that."]}}], "notes_on_the_results": {"doubts": ["The search met a form of the layer that lies 0.30 eV below the one that it was given, and its energies count from that."]}}}, "comparison": {"about": "These are calculated steps on ideal slabs, and no forecast of whether or where a film grows, even where the methods agree. A rule that we built on such steps called 22 of 50 published cases of selective deposition rightly (44%), where always saying “no selectivity” gets 25. What follows comes from the same states as the rates above. The precursor's uptake is how often an empty site gains it for at least a second. Where the bound molecule stays that long, every collision is assumed to count, less any that a calculated saddle before that state turns back. Otherwise it's the collisions times the chance of its likeliest reaction that leaves its central atom there. It has a range where a product can fall back or carry that atom off, or where the whole molecule, if it ignored its neighbours, would fill most sites but leaves within a second, as the further step that uses that state up takes a second or no time. Where r²SCAN+rVV10 has a by-product leave within that second, its calculated exit is the further step, and gives no range. By our own criterion the inhibitor stays where a lone molecule takes the layer's form within 100 s at 100 Pa, and then can't return to the gas within a second. A form that loses an H to a metal, or an acidic one to a bare metallic nitride's N or a metal's adsorbed O (whose hop to the metal is assumed), stays instead unless it's over 0.2 eV uphill in free energy, with that H adsorbed or gone as H₂ at 0.1 Pa, and always where we lack the H's energy. The layer is then taken to be complete, unless heat removes one of its molecules, or takes one over the top of a scission on a metal (other than a β hydrogen's), within a second, which may only thin it, and the precursor then has no rate. Nor has it where a form that wouldn't last crosses such a top, or loses one of two fragments other than H, sooner than it returns to the gas. Otherwise, where no form stays the surface is taken to be clean, though a few molecules may still break there, and where only another form does, whose layer wasn't calculated, the precursor has no rate. A layer is full by our own cut-off on what a further molecule gains, and a missing molecule's site is as it was before the inhibitor came. Further bonds, cross-links and reactions of a molecule's leftover ligands are left out, and only a few sorts of loss were searched. A form that has given off a by-product is assumed not to return, though on a hydroxylated oxide it might, by taking a neighbouring OH's proton.", "the_inhibitor's_fate": {"W(110)": {"note": "These leave out a possible way of decomposing, which wasn't searched.", "r²SCAN+rVV10": ["thins or decomposes", "thins or decomposes", "thins or decomposes"], "rev-vdW-DF2": ["thins or decomposes", "thins or decomposes", "thins or decomposes"], "optB88-vdW": ["thins or decomposes", "thins or decomposes", "thins or decomposes"]}, "SiO₂": {"r²SCAN+rVV10": ["stays", "stays", "stays"], "rev-vdW-DF2": ["stays", "stays", "stays"], "optB88-vdW": ["stays", "stays", "stays"], "HSE06-D3(BJ)": ["stays", "stays", "stays"], "ωB97M-V": ["stays", "stays", "stays"]}}, "log10_of_the_precursor's_uptake_on_W(110)_over_that_on_SiO₂": {"without the inhibitor": {"r²SCAN+rVV10": ["0.0 to 2.0", 3.0, 3.6], "rev-vdW-DF2": [3.9, 4.5, 4.9], "optB88-vdW": ["0.0 to 1.1", 2.2, 3.0], "spread": [3.9, 2.3, 1.9]}}, "at_250_C": {"the inhibitor": "By r²SCAN+rVV10, on W(110) the inhibitor thins or decomposes, and on SiO₂ it stays. On W(110) heat breaks up a better-held molecule of the layer in very roughly 10^-6 s (C₄H₁₂NSi* → CH₃* + C₃H₉NSi*, +0.5 eV), though its fragments may rejoin. What that leaves can differ from the calculated gap. On W(110) H₂O removes a better-held molecule of the layer in about 10^1 s (C₄H₁₂NSi* + H₂O → C₄H₁₃NOSi + H*, +0.5 eV), which may only thin it, as it's crowded. What that leaves can differ from the calculated gap. On SiO₂ one more molecule would still lower the free energy, by up to 0.5 eV, so a real layer may be denser, and may block better. On SiO₂ each of its molecules keeps a reactive group on its Si, whose further reactions are left out.", "without the inhibitor": "By r²SCAN+rVV10, on W(110) the precursor binds by 2.3 eV and stays, and is assumed to be taken up at every collision, which is an upper limit, as any barrier on its way in is left out. On W(110) its bound state already has a bond far longer than in the gas, and so is partly reacted. On SiO₂ the precursor is taken up by reacting (O–H* + HfCp₂Cl₂ → O–Hf(C₅H₅)₂Cl* + HCl), at about 10^1 s⁻¹. On SiO₂ that reaction may have an easier way than the one that is given, so the rate may be too low. Its calculated uptake is at least tenfold faster on W(110) by all 3 methods. It's over 1 s⁻¹ on both by r²SCAN+rVV10 and optB88-vdW."}}, "run_times": {"about": "Measured hours of all the calculations that this pair draws on, most of which other records share. A card is a GPU.", "programs": ["dft", "dft", "PET-MAD-S 1.6.0", "dft-python", "simple-dftd3 1.7"], "r²SCAN+rVV10": {"core_hours": 1472.8, "card_hours": 0.45}, "rev-vdW-DF2": {"core_hours": 143.91}, "optB88-vdW": {"core_hours": 148.51}, "HSE06-D3(BJ)": {"core_hours": 50.26, "card_hours": 0.11}, "ωB97M-V": {"core_hours": 259.88, "card_hours": 0.24}, "searches, and other runs": {"core_hours": 703.16, "card_hours": 0.26}}}